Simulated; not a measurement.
{"formula": "SrLaAu2", "space_group": "P4/mmm", "property": "Mössbauer parameters", "of": {"nucleus": "197Au"}, "method": {"name": "r²SCAN", "program": "dft", "known_error": "Those of linear gold(I) were 11 to 38% too small, and those of square-planar gold(III) up to 1.9 mm/s off, most of all where the measured one is near zero."}, "notes": ["Spin–orbit coupling is left out, which can move the gradients at and beside Au. In our tests it moved some heavy elements' by next to nothing, and Bi's in Bi₂Se₃ by over half.", "The line was fitted to shifts from −1.47 to +2.45 mm/s, so one outside that range may be further off."], "structure": {"cell": {"a": 5.374, "c": 3.732}, "sites": [["Sr", "1a", 0, 0, 0], ["La", "1c", 0.5, 0.5, 0], ["Au", "2e", 0, 0.5, 0.5]], "relaxed_in": "r²SCAN", "starting_structure": "a calculated one from the Alexandria database"}, "values": {"sites": {"Au": {"isomer_shift_mm_per_s": null, "quadrupole_splitting_mm_per_s": -0.59, "Vzz_1e21_V_per_m2": -5.47, "asymmetry": 0.35, "Vzz_axis": "at right angles to c"}}}, "ground_state": {"method": "r²SCAN", "program": "dft", "energy_above_hull_meV_per_atom": 56, "magnetic_order": "none"}, "notes_on_the_results": {"notes": ["The parameters are for atoms at rest. Velocities are for the γ ray of 77.3 keV. The splitting has the sign of eQVzz, for the ground level's tabulated quadrupole moment Q of +547 mb (Stone, IAEA, INDC(NDS)-0833, 2021).", "At Au the isomer shift comes out as +6.82 mm/s.", "By Löwdin's projections in the DFT code, Au's d orbitals hold 9.65 electrons, and dxy + dx²−y² − (dxz + dyz)/2 − dz² is +0.03, with z along the axis of Vzz. These counts move charge from anions to cations, so they compare only between sites with like neighbours, and to about 0.03 electron. A positive imbalance makes Vzz more positive, but uneven p orbitals, which aren't counted, often outweigh it.", "The isomer shift is against a source in Pt, from the density at the nucleus by a straight line that is fitted to the measured shifts of 12 sites. It misses those by nearly a fifth of their range, so the shift isn't given as a value.", "The remaining notes are on the crystal's structure and ground state.", "Another structure of this formula, one from Alexandria in space group Amm2, lies 32 meV per atom below the crystal."]}, "run_times": {"this_property": ["r²SCAN single point with electric field gradients (4 atoms, 9,450 k-points): 3.9 min on 4 vCPUs (Intel Xeon).", "r²SCAN single point with electric field gradients on a coarser k-mesh as a check (4 atoms, 3,630 k-points): 55 s on 4 vCPUs (Intel Xeon).", "r²SCAN single point (4 atoms, 1,944 k-points): 32 s on 4 vCPUs (Intel Xeon).", "Together these used 21 vCPU-minutes."]}}